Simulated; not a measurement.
{"formula": "SbAs", "space_group": "P2_13", "property": "spin–orbit splittings at the band edges", "method": {"name": "r²SCAN with spin–orbit coupling", "program": "dft", "known_error": "In our tests on 11 semiconductors with no atom heavier than tellurium, r²SCAN's split-off energies were typically 5% under the measured ones (in Carrier and Wei, arXiv:cond-mat/0403409), while its gaps are usually too narrow, and its spin splittings have had only one test against measurement (Sakano et al., arXiv:1205.3005)."}, "notes": ["The bands, and so the gap, were made self-consistent with spin–orbit coupling, with no atom moved.", "Coordinates of k are in the reciprocal axes of the conventional cell.", "The remaining notes are on the crystal's structure and ground state.", "Without spin–orbit coupling, a narrow gap in r²SCAN+rVV10 of a compound of Sb, Te, Hg or Tl can be too wide as well as too narrow."], "caution": "The crystal's structure or ground state is in some doubt; see the notes after the results.", "values": {"r²SCAN_gap_without_the_coupling_eV": 0.6, "r²SCAN_gap_with_the_coupling_eV": 0.57, "valence_top_at": "near k = (0.39, 0, 0.02)", "conduction_bottom_at": "near k = (0.41, 0, 0.22)", "valence_spin_splitting_meV": 5, "conduction_spin_splitting_meV": 41}, "measured": ["Measured on SbAs (R3m): band gap 0 eV (metallic, no gap)."], "structure": {"cell": {"a": 6.083}, "sites": [["Sb", "4a", 0.2769, 0.2769, 0.2769], ["As", "4a", 0.787, 0.787, 0.787]], "relaxed_in": "r²SCAN+rVV10", "starting_structure": "a calculated one from the Alexandria database"}, "ground_state": {"method": "r²SCAN+rVV10", "program": "dft", "energy_above_hull_meV_per_atom": 50, "magnetic_order": "none"}, "notes_on_the_results": {"notes": ["Without the coupling, neither edge is a threefold level that lies clear of the other bands, so no split-off energy is given.", "Spins at the valence edge: the band's two branches lie 5.1 meV apart. The edge lies 0.120 Å⁻¹ from X, where time reversal makes them meet, and 419 meV higher than the band there. That is more than the splitting, so the edge has been moved by something else, and no linear coefficient describes it.", "Spins at the conduction edge: the band's two branches lie 41 meV apart. The edge is a valley away from the k-points at which time reversal makes them meet, so it has no linear coefficient.", "The remaining notes are on the crystal's structure and ground state.", "The crystal lies 50 meV per atom above another structure of this formula, one from the Materials Project in space group R3m."]}, "run_times": {"this_property": ["r²SCAN single point, 2 runs (8 atoms): 9 s (54 k-points) and 13 s (250 k-points) on 4 vCPUs (Intel Xeon).", "r²SCAN single point with band energies, 6 runs (8 atoms, 5×5×5 k-mesh): from 11 s (bands at 10 k-points) to 25 s (bands at 48 k-points) on 4 vCPUs (Intel Xeon), summing to 97 s.", "r²SCAN+SOC single point with band energies (8 atoms, 5×5×5 k-mesh, with a search for the band edges over many further k-points): 30 s on 16 vCPUs (Intel Xeon).", "Together these used 16 vCPU-minutes."]}}